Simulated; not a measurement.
{"formula": "NiZn4", "space_group": "I4/m", "property": "plasma frequency and Fermi velocity", "method": {"name": "r²SCAN", "program": "The DFT code and BoltzTraP2 26.3.1", "known_error": "In our tests on 28 metals, its plasma frequencies missed the measured ones by 13% in the median and were mostly too high, most of all in the magnets Fe and FeSn, at 1.7 and 2.6 times the measured."}, "notes": ["BoltzTraP2 interpolated the bands from 414 irreducible k-points. The sums over the Fermi surface are at 300 K, without spin–orbit coupling. The plasma frequency is Drude's, unscreened. All electrons are taken to have one mean free path λ, which isn't calculated. Correlations that make electrons heavier are left out."], "structure": {"cell": {"a": 5.941, "c": 3.637}, "sites": [["Ni", "2a", 0, 0, 0], ["Zn", "8h", 0.2078, 0.3981, 0]], "relaxed_in": "r²SCAN", "starting_structure": "a calculated one from the Alexandria database"}, "values": {"plasma_frequency_eV": 6.34, "rms_fermi_velocity_1e5_m_per_s": 9.25, "resistivity_times_mean_free_path_1e-16_ohm_m2": 12.2, "lowest_plasma_frequency_eV": 6.22, "highest_plasma_frequency_eV": 6.56, "resistivity_times_mean_free_path_along_best_axis_1e-16_ohm_m2": 11.4, "resistivity_times_mean_free_path_along_worst_axis_1e-16_ohm_m2": 12.6}, "ground_state": {"method": "r²SCAN", "program": "dft", "energy_above_hull_meV_per_atom": 49, "magnetic_order": "none"}, "notes_on_the_results": {"notes": ["The plasma frequency is 6.22 eV in the ab plane and 6.56 along c, with a root mean square of 6.34. On their own k-mesh, these sums have 0.23 states per eV and atom at the Fermi level.", "The resistivity times λ is 12.6 × 10⁻¹⁶ Ω m² in the ab plane and 11.4 along c, with a harmonic mean of 12.2.", "The remaining notes are on the crystal's structure and ground state.", "The crystal's relaxation began in space group C2/m with 5 atoms in the primitive cell, and ended within 0.03 Å of the higher symmetry of space group I4/m."]}, "run_times": {"this_property": ["r²SCAN single point with band energies, 3 runs (5 atoms, 768 k-points): from 16 s (bands at 414 k-points) to 27 s (bands at 320 k-points) on 4 vCPUs (Intel Xeon), summing to 69 s.", "BoltzTraP2, band interpolation and Boltzmann transport, 2 runs (5 atoms, 4 bands): 11 s (168 irreducible k-points) and 11 s (414 irreducible k-points) on 4 vCPUs (AMD EPYC).", "Together these used 6.1 vCPU-minutes."]}}